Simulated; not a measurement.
{"formula": "Fe2P2O7", "space_group": "P-1", "property": "effective masses", "method": {"name": "r²SCAN+U without spin–orbit coupling or phonons, as the bare bands' conductivity masses, averaged over each edge's carriers at 300 K", "program": "The DFT code and BoltzTraP2 26.3.1"}, "notes": ["A carrier's mass is the harmonic mean over directions.", "The distance to the next band is the least at one k-point, among the states within 0.1 eV of the edge.", "The moments are held in their order, which a real crystal may have lost at 300 K. Another order, even of nearly the same energy, can halve or double a heavy mass.", "Values are capped at 50 mₑ. A heavier mass is only rough, and the interpolation's noise can make it far too light.", "These masses can depend strongly on the U, and with the same U two codes differed by a quarter in one of our tests. Real carriers in such a crystal may hop as small polarons, which are left out.", "The remaining notes are on the crystal's structure and ground state.", "In our tests on oxides, the gap in r²SCAN with a U missed measured ones by 0.5 eV on average, and was about as often too wide as too narrow.", "r²SCAN+U can choose the wrong magnetic order, or give one to a crystal that really has none."], "caution": "Some of these results are doubtful; see the notes after them.", "values": {"electron_mass_mₑ": 22, "electron_masses_by_direction_mₑ": {"at 38° from the normal to the bc plane": 11, "at 37° from c": 26, "at 4° from the normal to the ac plane": "over 50"}, "electron_density_of_states_mass_mₑ": 15, "effective_density_of_conduction_states_at_300_K_per_cm3": 1.4e+21, "distance_to_the_next_conduction_band_of_its_spin_eV": 0.0, "hole_mass_mₑ": "over 50", "hole_masses_by_direction_mₑ": {"at 39° from the normal to the bc plane": 35, "at 38° from c": 48, "normal to the ac plane": "over 50"}, "hole_density_of_states_mass_mₑ": 25, "effective_density_of_valence_states_at_300_K_per_cm3": 3.1e+21, "distance_to_the_next_valence_band_of_its_spin_eV": 0.03}, "structure": {"cell": {"a": 4.502, "b": 5.254, "c": 5.525, "alpha": 103.67, "beta": 97.92, "gamma": 99.14}, "sites": [["Fe", "2i", 0.4825, 0.3184, 0.6994], ["P", "2i", 0.0915, 0.7843, 0.7868], ["O", "1a", 0, 0, 0], ["O", "2i", 0.2125, 0.3812, 0.3699], ["O", "2i", 0.2761, 0.9355, 0.6356], ["O", "2i", 0.2788, 0.6226, 0.9196]], "relaxed_in": "r²SCAN+U (U = 2.5 eV on Fe)", "starting_structure": "a measured one from the Crystallography Open Database"}, "ground_state": {"method": "r²SCAN+U", "program": "dft", "energy_above_hull_meV_per_atom": 0, "magnetic_order": "antiferromagnetic"}, "notes_on_the_results": {"notes": ["Electrons: 11.2 mₑ at 38° from the normal to the bc plane, 26.1 at 37° from c and 85 at 4° from the normal to the ac plane, with a harmonic mean of 21.5. Their density-of-states mass, with all bands and valleys, is 14.7 mₑ. At the edge's own wavevector, the next band of its spin lies 0.02 eV higher. Among the states within 0.1 eV of the edge, that vertical distance falls to zero.", "Holes: 35.0 mₑ at 39° from the normal to the bc plane, 48.0 at 38° from c and 5600 normal to the ac plane, with a harmonic mean of 60. Their density-of-states mass, with all bands and valleys, is 24.8 mₑ. At the edge's own wavevector, the next band of its spin lies 0.05 eV lower. Among the states within 0.1 eV of the edge, that vertical distance falls to about 0.03 eV.", "The magnetic cell is twice as large as the crystal's primitive cell. That folds the bands, so the next band can be the same one, brought from another wavevector.", "The remaining notes are on the crystal's structure and ground state.", "The crystal's relaxation began in space group P1 with 11 atoms in the primitive cell, and ended within 0.03 Å of the higher symmetry of space group P-1."], "on_the_method": {"known_error": "We have no test on magnets or on bands as narrow as its electrons' and holes', whose masses depend strongly on the functional and the U, and whose real carriers often hop as small polarons."}}, "run_times": {"this_property": ["r²SCAN+U single point with band energies, 6 runs (22 atoms, 180 k-points, spin-polarised): from 17 s (bands at 2 k-points) to 63 s (bands at 320 k-points) on 16 vCPUs (AMD EPYC), summing to 3.8 min.", "BoltzTraP2, band interpolation and Boltzmann transport (22 atoms, 14 bands, 308 irreducible k-points): 11 s on 4 vCPUs (Intel Xeon).", "Together these used 62 vCPU-minutes."]}}